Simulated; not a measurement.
{"formula": "LuCo3", "space_group": "R-3m", "property": "magnetocrystalline anisotropy and orbital moments", "method": {"name": "r²SCAN with spin–orbit coupling, by second variation with a local stand-in for r²SCAN's exchange–correlation kernel in the spins' response", "program": "dft", "known_error": "On 20 ferromagnetic metals in our tests, given their measured structures and orders, it had the measured easy direction for 15 and the anisotropy constant within a factor of two for 10, but another order can reverse its sign."}, "notes": ["Orbital moments are means over a site's atoms, within atomic spheres, in second variation, and positive where parallel to the atom's spin.", "The anisotropy field is 2K/M, the magnetic hardness is √(K/μ₀M²), and the bound on the energy product is for a coercivity as large as that field.", "The finest k-mesh has 6,912 points, with 100 empty bands and a smearing of 0.1 eV.", "The anisotropy is for 0 K, and includes the dipolar energy. We haven't tested the orbital moments against measurements.", "An element's sites are numbered as they come in the structure.", "The remaining notes are on the crystal's structure and ground state.", "r²SCAN puts the magnetic metals Cr, Fe and Co too low in energy beside many of their compounds, so one that has been made can seem unstable, most of all where that element is among its competing phases.", "r²SCAN can give a metal moments that are too large, or that the real one lacks, and can choose the wrong order."], "caution": "Some of these results are doubtful; see the notes after them.", "structure": {"cell": {"a": 4.969, "c": 23.593}, "sites": [["Lu", "3a", 0, 0, 0], ["Lu", "6c", 0, 0, 0.1416], ["Co", "3b", 0, 0, 0.5], ["Co", "6c", 0, 0, 0.3307], ["Co", "18h", 0.1678, 0.8322, 0.251]], "relaxed_in": "r²SCAN", "starting_structure": "a calculated one from the Materials Project"}, "values": {"anisotropy_constant_MJ_per_m3": 3.31, "anisotropy_energy_meV_per_magnetic_atom": 0.39, "easy_axis": "c", "direction_is_clear_of_the_k_point_error": true, "anisotropy_field_T": 9.5, "magnetic_hardness_parameter": 2.32, "bound_on_the_energy_product_kJ_per_m3": 154, "spin_magnetisation_T": 0.88, "orbital_moments_μB": {"spins along c": {"Lu1": -0.022, "Lu2": -0.018, "Co1": 0.103, "Co2": 0.139, "Co3": 0.097}, "spins along a": {"Lu1": -0.016, "Lu2": -0.014, "Co1": 0.078, "Co2": 0.082, "Co3": 0.09}}}, "ground_state": {"method": "r²SCAN", "program": "dft", "energy_above_hull_meV_per_atom": 12, "magnetic_order": "ferromagnetic"}, "notes_on_the_results": {"notes": ["Spin–orbit coupling is added to the collinear state by second variation. In r²SCAN the spin moments within atomic spheres are Lu1 −0.22, Lu2 −0.25, Co1 1.78, Co2 1.85, Co3 1.68 μB.", "The easy axis is c. Spins at right angles to it, along a, cost 0.386 meV per magnetic atom more, so K = 3.31 MJ/m³, to within about 0.22 from the k-points and their smearing.", "In meV per magnetic atom, the energy along a less that along c is made of +0.373 from spin–orbit coupling in second variation and +0.013 from the dipolar fields of every atom's moment (without a sample's shape). Half the change in each element's spin–orbit energy is Lu +0.038, Co +0.330. That splits what two elements cause together equally between them, and would add up to the first part if second order were exact.", "The DFT code's own check of how the spins respond is poor here, so second variation may be far off a self-consistent result."]}, "run_times": {"this_property": ["r²SCAN single point with force-theorem magnetic anisotropy, 3 runs (12 atoms, 256 k-points, spin-polarised): from 51 s to 4.8 min (6,912-point k-mesh for the non-self-consistent bands) on 16 vCPUs (AMD EPYC), summing to 7.8 min.", "pymatgen, Ewald sums of magnetic dipoles: 1 s on 4 vCPUs (AMD EPYC).", "Together these used 2.1 vCPU-hours."]}}